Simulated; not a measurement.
{"formula": "PrB6", "space_group": "Pm-3m", "property": "relaxed structure and ground state", "method": {"name": "SCAN", "program": "VASP 6.6.1", "in_general": "The crystal is relaxed with density functional theory in VASP, a plane-wave PAW code, using SCAN, a meta-GGA functional, with spin. DFT starts from a learned potential's guess (PET-MAD or PET-OMat) where that lies near the starting structure, and from the starting structure too where the guess goes far. A few collinear magnetic orders are tried wherever a moment survives, and the relaxation keeps the starting symmetry unless such an order lowers it. All this is at 0 K, for perfectly ordered crystals, without zero-point energy, spin–orbit coupling, a Hubbard U or long-range dispersion forces. VASP gives the energies, forces and stresses, and our own optimiser moves the atoms and the cell, with the stress corrected for the finite cutoff.", "caveats": ["Holding 4f in the core can leave false steps in formation energy against La and Lu, which keep it in the valence. We haven't measured them in SCAN. A frozen 4f shell overstates the lanthanides' contraction. In our r²SCAN tests against measured cells, insulators' volumes were typically 2% too large with Pr or Nd and 1 to 2% too small with Dy to Tm, against 0.5% too large with Y, La or Lu.", "Our PAW files hold the 4f electrons of Pr in the core, as those of a trivalent ion, so its 4f moments and levels are left out unless a method treats that shell by name."]}, "notes": ["Pr is calculated as trivalent, with its 4f electrons held in the core, so their moment and levels are left out.", "Holding 4f in the core can leave false steps in formation energy against La and Lu, which keep it in the valence. We haven't measured them in SCAN. A frozen 4f shell overstates the lanthanides' contraction. In our r²SCAN tests against measured cells, insulators' volumes were typically 2% too large with Pr or Nd and 1 to 2% too small with Dy to Tm, against 0.5% too large with Y, La or Lu."], "structure": {"cell": {"a": 4.13}, "sites": [["Pr", "1a", 0, 0, 0], ["B", "6f", 0.1999, 0.5, 0.5]], "relaxed_in": "SCAN", "starting_structure": "a measured one from the Crystallography Open Database", "before_relaxation": {"space_group": "Pm-3m", "cell": {"a": 4.121}, "sites": [["Pr", "1a", 0, 0, 0], ["B", "6f", 0.207, 0.5, 0.5]]}}, "values": {"volume_Å3_per_atom": 10.06, "density_g_per_cm3": 4.85, "formation_energy_eV_per_atom": -0.528, "band_gap_eV": 0.0, "magnetic_order_without_4f_moments": "none"}, "measured": ["Measured at an unlisted temperature: a = 4.121 Å (Wyckoff, The Structure of Crystals, supplement to the second edition, 1935; COD 5910067). Cells that old were often given in kX units, and so may be 0.2% too short. The relaxed volume is 0.7% larger. In the measured cell, the relaxed fractional coordinates put every atom within 0.03 Å of its measured place."], "notes_on_the_results": {"notes": ["Relaxed PrB₆: space group Pm-3m, 7 atoms in the primitive cell, 10.06 Å³ per atom, 4.85 g/cm³", "Neighbours: Pr has 24 B at 3.03 Å. B has 5 B (1 at 1.65 and 4 at 1.75 Å) and 4 Pr at 3.03 Å.", "Formation energy: −0.528 eV per atom, from double hcp Pr (space group P6_3/mmc) and α-rhombohedral B (space group R-3m).", "Magnetism: no moments survive from a start with parallel spins. Pr's 4f moment is left out, since its 4f electrons are held in the core.", "Band gap (SCAN): none, so it is a metal. The density of states at the Fermi level, averaged over about 0.1 eV, is 0.10 per eV per atom."]}, "run_times": {"this_calculation": ["VASP, SCAN single point, 2 runs (7 atoms): 21 s (5×5×5 k-mesh, spin-polarised, light settings) and 35 s (686 k-points) on 4 vCPUs (AMD EPYC).", "The learned potential PET-OMat, finite-difference Hessian to precondition DFT's relaxation (7 atoms): 9 s on 4 vCPUs (AMD EPYC).", "VASP, SCAN relaxation (7 atoms, 7×7×7 k-mesh, 3 steps): 55 s on 4 vCPUs (AMD EPYC).", "VASP, SCAN single point with band energies (7 atoms, 686 k-points, bands at 78 k-points): 79 s on 4 vCPUs (AMD EPYC).", "Together these used 13 vCPU-minutes."]}}